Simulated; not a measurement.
{"formula": "AgC3O2N4H3", "space_group": "P-1", "property": "dielectric response", "method": {"name": "r²SCAN perturbation theory for the field, and r²SCAN+rVV10 finite displacements for the vibrations, at 0 K", "program": "dft", "known_error": "In our tests against measurements, in r²SCAN, electronic permittivities under 5, in transition metals' compounds, were typically 10% off (4 crystals), and static ones under 20 were 4% off (85, mostly measured at room temperature), but no tested crystal was molecular or hydrogen-bonded."}, "notes": ["Harmonic stretches of bonds to H lie several per cent above the real ones.", "Any group that turns in the real crystal, and would add to the static permittivity, is held here in one orientation.", "The indices and the reflectance, at normal incidence, hold well below the gap and above the vibrations, and the polarisability is by Clausius and Mossotti's relation. A single permittivity is a mean over directions, and the single index and the reflectance follow from the mean electronic permittivity. The principal indices are listed lowest first, and the birefringence is their spread.", "Tensors have x along a and y in the plane of a and b, and a Born tensor is that of the atom at its site's listed position, with a row for each direction of the field. An element's sites are numbered in the structure's order.", "The listed frequencies are harmonic, at Γ and transverse, with each degenerate set given once. Stability away from Γ wasn't calculated.", "The remaining notes are on the crystal's structure and ground state.", "r²SCAN+rVV10 puts Cu's and Ag's filled d levels too high, so such a compound's gap is typically 0.6 to 1.1 eV too narrow, and can close."], "structure": {"cell": {"a": 4.994, "b": 7.522, "c": 8.178, "alpha": 110.29, "beta": 100.75, "gamma": 105.26}, "sites": [["Ag", "2i", 0.1118, 0.3371, 0.4572], ["C", "2i", 0.2789, 0.7467, 0.2771], ["C", "2i", 0.3337, 0.6672, 0.8555], ["C", "2i", 0.4525, 0.2267, 0.9501], ["O", "2i", 0.1105, 0.7125, 0.8286], ["O", "2i", 0.4091, 0.5454, 0.7408], ["N", "2i", 0.1611, 0.8622, 0.3782], ["N", "2i", 0.2213, 1.031, 0.3455], ["N", "2i", 0.3675, 1.0204, 0.2302], ["N", "2i", 0.408, 0.8433, 0.1869], ["H", "2i", 0.2782, 0.5991, 0.2662], ["H", "2i", 0.284, 0.0951, 0.9428], ["H", "2i", 0.351, 0.3264, 0.9171]], "relaxed_in": "r²SCAN+rVV10", "starting_structure": "a measured one from the Crystallography Open Database"}, "values": {"static_permittivity": 5.14, "electronic_permittivity": 3.04, "ionic_permittivity": 2.1, "refractive_index": 1.74, "principal_refractive_indices": [1.632, 1.733, 1.859], "birefringence": 0.228, "reflectance_below_the_gap": 0.073, "electronic_polarisability_Å3_per_formula_unit": 12.8, "static_permittivity_tensor": [[4.46, 0.4, -0.51], [0.4, 6.76, -0.1], [-0.51, -0.1, 4.21]], "electronic_permittivity_tensor": [[2.94, -0.21, -0.3], [-0.21, 2.98, 0.05], [-0.3, 0.05, 3.2]], "born_charges_e": [{"site": "Ag", "mean": 1.16, "tensor": [[0.95, -0.05, 0.01], [-0.05, 1.09, -0.01], [0, -0.03, 1.46]]}, {"site": "C1", "mean": 0.24, "tensor": [[0.26, 0.14, -0.11], [0.05, 0.11, -0.08], [-0.16, -0.22, 0.34]]}, {"site": "C2", "mean": 1.57, "tensor": [[2.0, -0.77, -0.44], [-0.83, 0.93, 0.51], [0.01, 0.42, 1.78]]}, {"site": "C3", "mean": 0.23, "tensor": [[0.43, -0.05, -0.24], [-0.03, 0.08, -0.02], [-0.6, -0.11, 0.18]]}, {"site": "O1", "mean": -1.27, "tensor": [[-1.69, 0.35, -0.2], [0.42, -0.89, -0.01], [-0.17, 0.02, -1.23]]}, {"site": "O2", "mean": -1.38, "tensor": [[-1.47, 0.48, 0.63], [0.54, -1.02, -0.45], [0.32, -0.32, -1.65]]}, {"site": "N1", "mean": -0.56, "tensor": [[-0.45, -0.17, 0.13], [0.14, -0.77, -0.06], [0.15, 0.11, -0.45]]}, {"site": "N2", "mean": -0.15, "tensor": [[-0.29, 0.21, 0.04], [0.05, 0.21, -0.12], [0.21, -0.16, -0.36]]}, {"site": "N3", "mean": -0.1, "tensor": [[0.07, -0.36, -0.07], [-0.35, -0.34, 0.35], [-0.17, 0.44, -0.05]]}, {"site": "N4", "mean": -0.27, "tensor": [[-0.36, 0.25, 0.16], [0.1, -0.18, -0.1], [0.18, -0.18, -0.27]]}, {"site": "H1", "mean": 0.35, "tensor": [[0.4, -0.09, 0.01], [-0.1, 0.46, 0.03], [0.02, 0, 0.18]]}, {"site": "H2", "mean": 0.13, "tensor": [[0.12, -0.03, 0.02], [0.01, 0.21, -0.05], [0.09, 0.03, 0.06]]}, {"site": "H3", "mean": 0.05, "tensor": [[0.04, 0.07, 0.06], [0.05, 0.12, 0.01], [0.1, -0.01, 0.01]]}], "infrared_active_frequencies_cm-1": [55, 89, 106, 132, 139, 147, 173, 202, 240, 358, 366, 457, 586, 677, 712, 732, 813, 909, 930, 965, 994, 1062, 1134, 1155, 1192, 1281, 1313, 1325, 1393, 1436, 1456, 1506, 1603, 3068, 3148, 3216], "permittivity_that_each_adds": [0.89, 0.21, 0.26, 0.04, 0.09, 0.2, 0.08, 0.11, 0.02, 0.01, 0.02, 0.01, 0.01, 0.0, 0.03, 0.0, 0.01, 0.01, 0.0, 0.0, 0.01, 0.0, 0.01, 0.0, 0.01, 0.0, 0.01, 0.0, 0.02, 0.0, 0.0, 0.0, 0.04, 0.0, 0.0, 0.0], "other_optical_frequencies_cm-1": [41, 80, 87, 107, 108, 115, 140, 158, 168, 171, 188, 208, 363, 371, 461, 584, 683, 704, 734, 815, 911, 934, 968, 998, 1063, 1132, 1162, 1194, 1281, 1323, 1326, 1385, 1441, 1459, 1504, 1604, 3067, 3148, 3216], "highest_polar_longitudinal_frequency_cm-1": 3220}, "ground_state": {"method": "r²SCAN+rVV10", "program": "dft", "energy_above_hull_meV_per_atom": 324, "magnetic_order": "none"}, "notes_on_the_results": {"notes": ["Light that passes straight through the layers has indices of 1.731 and 1.847, which differ by 0.116.", "For a field straight across the layers the static permittivity is 4.47. Of the 2.10 that the ions add to the mean permittivity, 0.89 comes from the vibration at 55 cm⁻¹ (kinetic energy 53% Ag, 19% N, 14% O and 12% C), 0.26 from that at 106 cm⁻¹ (33% O, 32% N and 25% Ag) and 0.21 from that at 89 cm⁻¹ (48% Ag, 34% N and 10% C). The polar vibrations' mean frequency, weighted by what each adds and taken over inverse squares, is 76 cm⁻¹.", "The lowest optical vibration's kinetic energy is 86% Ag, and the highest one's 90% H.", "The structure's symmetry forbids piezoelectricity."]}, "run_times": {"this_property": ["r²SCAN+rVV10 finite-difference Γ-point phonons with their ground state (26 atoms, 45 k-points): 6.2 min on 16 vCPUs (Intel Xeon).", "r²SCAN DFPT permittivity and Born charges with their ground state (26 atoms, 45 k-points, further k-points of its own for the field's response): 11 s on 16 vCPUs (AMD EPYC).", "Together these used 1.7 vCPU-hours."]}}